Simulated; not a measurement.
{"formula": "BaGe2", "space_group": "I4_1/amd", "property": "optical response and colour of a metal", "method": {"name": "r²SCAN", "program": "dft", "known_error": "In our tests on 21 metals, its reflectance near 633 nm missed the measured one by 4 percentage points in the median, but by 19 to 28 in copper, TiN and AuAl₂, and in an earlier test by 38 in VN."}, "notes": ["The spectrum is that of independent particles, without local fields or spin–orbit coupling. The free electrons' damping isn't calculated, but taken as 0.1 eV. The transitions between bands are smeared by 0.1 eV, and their lifetimes, which would smooth peaks and dips, are left out.", "A reflectance is a flat surface's at normal incidence, and the colour is that of its mirror reflection in daylight. They and ε are means over polarisations. The film is free-standing and has that mean ε, and the sunlight is AM1.5G. The sphere is far smaller than the wavelength, and a value for a range is a mean over photon energy. The dip is the lowest clear local minimum from 390 to 750 nm, and its place is only rough.", "The lowest plasmon is taken as the first energy at which ε₁ rises through zero with an ε₂ under 2, or under 5 if that zero is sharp. The strongest peak of energy loss can lie far higher. Over 8 eV ε₁ often grazes zero, so the plasmon can be many eV wide, and another zero could have counted. Its energy hasn't been tested against measurement.", "The remaining notes are on the crystal's structure and ground state.", "The measured crystal that matches it was made under high pressure, and may be only metastable at normal pressure.", "A real form can lie above another if it is made at high pressure or temperature. DFT can also misrank two forms, as r²SCAN puts rutile above anatase, and hcp Co above bcc."], "caution": "The crystal's structure or ground state is in some doubt; see the notes after the results.", "structure": {"origin_choice": 2, "cell": {"a": 4.793, "c": 14.722}, "sites": [["Ba", "4a", 0, 0.75, 0.125], ["Ge", "8e", 0, 0.25, 0.292]], "relaxed_in": "r²SCAN", "starting_structure": "a measured one from the Crystallography Open Database"}, "values": {"unscreened_plasma_energy_of_free_electrons_eV": 2.76, "least_unscreened_plasma_energy_over_polarisations_eV": 2.34, "polarisation_of_plasmon_and_onset": "across c", "lowest_plasmon_eV": 11.74, "interband_onset_eV": null, "reflectance_percent": {"450 nm": 38, "550 nm": 34, "633 nm": 44, "650 nm": 47}, "permittivity_at_633_nm": {"ε1": -2.2, "ε2": 9.9}, "dip_in_reflectance": {"wavelength_nm": 520, "reflectance_percent": 33}, "interband_ε2": {"0.5 eV": 34, "0.75 eV": 28, "1 eV": 31, "1.25 eV": 24, "1.5 eV": 21, "2 eV": 9.2, "3 eV": 12, "5 eV": 7.4}, "plasmonic_quality_−ε1/ε2_at_633_nm": 0.22, "colour_CIELAB": {"L*": 67, "a*": 8, "b*": -2, "C*": 9}, "sunlight_absorbed_by_an_opaque_piece_percent": 50, "daylight_through_a_10_nm_film_percent": 45, "width_of_hyperbolic_range_eV": 0.0, "absorption_of_a_small_sphere_in_water_um2_per_um3": {"400 to 700 nm": 18, "700 to 1350 nm": 7.2}, "mean_interband_ε2_from_800_to_2500_nm": 28}, "ground_state": {"method": "r²SCAN", "program": "dft", "energy_above_hull_meV_per_atom": 49, "magnetic_order": "none"}, "notes_on_the_results": {"notes": ["The free electrons' plasma energy is 2.76 eV (2.9 across c and 2.3 along c). The plasmon is given for light polarised across c, where the crystal conducts best. That polarisation's ε₁ first rises through zero at 0.59 eV, but with an ε₂ of 28 that is too damped to count as a plasmon. The lowest zero that is sharp, or has little loss, is the plasmon at 11.74 eV.", "Up to 8 eV, the mean ε₂ of the transitions between bands has local peaks of 12 at 3.1 eV and 7.8 at 5.9 eV. For light polarised across c, the ε₂ of the transitions between bands is already over 1 at 0.3 eV, the lowest energy that is looked at, so no onset is given. A clear window, in which it stays under 1 just above the plasmon, is looked for only where the plasmon lies under 5 eV.", "At 633 nm, by axis, ε is −0.15 + 6.9i across c and −6.4 + 16i along c. Depending on the polarisation, it reflects 37% across c and 59% along c, a contrast of 23 points by the unrounded values.", "Between 0.5 and 5 eV, a small sphere of it in water absorbs with its most prominent peak at 1.96 eV, where its cross-section for each volume is 21 μm² per μm³ and ε is −0.13 + 6.9i for the polarisation that absorbs most. By 5 eV that cross-section has risen further, to 64. The sphere's plasmon needs ε₁ near −3.5 and a small ε₂.", "From 0.98 eV to 1.56 eV, ε₁ is negative for one polarisation and positive for another, and that is the widest of several such stretches. But to count as hyperbolic it has to be larger in size than ε₂ in both, and no such range is 0.05 eV wide. Within that stretch it comes nearest at 1.36 eV, where ε is −6.8 + 18i across c and 13 + 34i along c.", "The remaining notes are on the crystal's structure and ground state.", "The crystal lies 49 meV per atom above another structure of this formula, one from the Materials Project in space group Pnma."]}, "run_times": {"this_property": ["r²SCAN single point with independent-particle optics (6 atoms, 400 k-points, 57 empty bands): 9.0 min on 4 vCPUs (AMD EPYC)."]}}